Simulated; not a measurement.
{"formula": "Ta4Nb5W2", "space_group": "P-1", "property": "relaxed structure and formation energy", "method": {"name": "r²SCAN", "program": "dft", "known_error": "On alloys and other crystals with few anions or none in our tests, it missed measured formation enthalpies by 0.05 eV per atom and volumes by 1.5% on average. Its competing phases and elements may have used any of our builds. Put on one zero, their energies agreed within 0.13 meV per atom in nine of ten, but about one magnetic run in fifty ended in another state."}, "notes": ["A learned potential took the relaxation's first steps, and DFT finished it. No distortion of lower symmetry was looked for, except any that an order of spins or orbitals brings, so the crystal may be unstable against one.", "The values with spin–orbit coupling rest on a further run, with no atom moved. All the others leave it out.", "The hull is built from a list of measured and predicted phases of these elements, in the same method. Most of those were relaxed by a learned potential and then loosely by DFT, which in a few left the potential's cell as it was.", "In our tests the cohesive energies of 22 transition metals missed by 0.4 eV per atom on average, and a compound carries its elements' errors in proportion.", "The states at the Fermi level are averaged over about 0.1 eV.", "A label such as Ta1 counts that element's sites, in the structure's order.", "The formation energy is relative to bcc Ta, bcc Nb and bcc W.", "Our list of phases has no other structure of this formula, so none was compared."], "values": {"formation_energy_eV_per_atom": -0.017, "energy_above_hull_meV_per_atom": 26, "cohesive_energy_eV_per_atom": 7.28, "band_gap_eV": 0.0, "states_at_fermi_level_per_eV_per_atom": 1.09, "unenhanced_sommerfeld_coefficient_mJ_per_K2_per_mol_of_atoms": 2.58, "density_g_per_cm3": 13.38, "volume_Å3_per_atom": 17.56, "magnetic_order": "none", "formation_energy_with_spin_orbit_eV_per_atom": -0.015, "band_gap_with_spin_orbit_eV": 0.0, "states_at_fermi_level_with_spin_orbit_per_eV_per_atom": 1.11, "dimensions_of_bonding": 3, "is_polar": false, "nearest_neighbours_Å": {"Ta–W": 2.77, "Nb–Nb": 2.79}, "neighbours": {"Ta1": "2 W at 2.79 and 3.25 Å, 8 Nb at 2.82 to 3.33 Å and 4 Ta (2 at 2.85, 1 at 2.86 and 1 at 3.29 Å)", "Ta2": "4 W (2 at 2.77 to 2.80 and 2 at 3.26 to 3.27 Å), 4 Ta (1 at 2.81, 2 at 2.85 and 1 at 3.19 Å) and 6 Nb (3 at 2.85 to 2.87 and 3 at 3.23 to 3.32 Å)", "Nb1": "6 Nb (2 at 2.79, 2 at 2.85 and 2 at 3.25 Å), 4 W (2 at 2.85 and 2 at 3.28 Å) and 4 Ta (2 at 2.86 and 2 at 3.27 Å)", "Nb2": "6 Nb (4 at 2.80 to 2.86 and 2 at 3.34 to 3.35 Å), 2 W at 2.81 and 3.29 Å and 6 Ta at 2.83 to 3.29 Å", "Nb3": "6 Nb (4 at 2.79 to 2.86 and 2 at 3.25 to 3.34 Å), 2 W at 2.82 and 3.26 Å and 6 Ta (3 at 2.82 to 2.87 and 3 at 3.26 to 3.33 Å)", "W": "6 Ta (3 at 2.77 to 2.80 and 3 at 3.25 to 3.27 Å), 6 Nb (3 at 2.81 to 2.85 and 3 at 3.26 to 3.29 Å) and 2 W at 2.85 Å"}, "lowest_mixture_of_other_formulas": [{"formula": "Ta2W", "space_group": "I4/mmm", "share_of_atoms": 0.545, "formation_energy_eV_per_atom": -0.079, "structure_is_from": "Alexandria"}, {"formula": "Nb", "share_of_atoms": 0.455}], "energy_above_that_mixture_meV_per_atom": 26}, "structure": {"cell": {"a": 2.847, "b": 7.151, "c": 9.644, "alpha": 92.65, "beta": 96.05, "gamma": 97.61}, "sites": [["Ta", "2i", 0.0902, 0.8178, 0.4507], ["Ta", "2i", 0.1926, 0.6334, 0.9112], ["Nb", "1a", 0, 0, 0], ["Nb", "2i", 0.2901, 0.4569, 0.3622], ["Nb", "2i", 0.4517, 0.0874, 0.2702], ["W", "2i", 0.3662, 0.2746, 0.8193]], "relaxed_in": "r²SCAN", "before_relaxation": {"source": "a calculated one from the Alexandria database", "space_group": "P-1", "cell": {"a": 2.842, "b": 7.207, "c": 9.694, "alpha": 92.65, "beta": 95.86, "gamma": 97.51}, "sites": [["Ta", "2i", 0.0888, 0.8174, 0.451], ["Ta", "2i", 0.1919, 0.6338, 0.9113], ["Nb", "1a", 0, 0, 0], ["Nb", "2i", 0.2879, 0.4569, 0.362], ["Nb", "2i", 0.4514, 0.0875, 0.2706], ["W", "2i", 0.3657, 0.2748, 0.8193]]}}, "notes_on_the_results": {"notes": ["The relaxed crystal is itself among the listed phases, one from Alexandria.", "No lower state came from starting with parallel or opposed spins."]}, "run_times": {"relaxation_and_ground_state": ["The learned potential PET-MAD, first guess at the structure, which DFT may not use (11 atoms): 13 s on 4 vCPUs (AMD EPYC).", "r²SCAN single point, 21 runs: from 24 s (11 atoms, 192 k-points, light settings) to 4.5 min (11 atoms, 192 k-points, spin-polarised, light settings) on 4 vCPUs, summing to 23 min.", "r²SCAN relaxation (11 atoms, 208 k-points, 6 steps): 71 s on 4 vCPUs (Intel Xeon Platinum 8488C).", "r²SCAN relaxation (11 atoms, 510 k-points, 7 steps): 54 s on 16 vCPUs (AMD EPYC).", "r²SCAN single point with band energies (11 atoms, 252 k-points, bands at 586 k-points): 2.0 min on 4 vCPUs (Intel Xeon Platinum 8488C).", "r²SCAN single point with density of states (11 atoms, 120 k-points, 960-point k-mesh for the density of states): 3 s on one H100 GPU.", "r²SCAN+SOC single point with density of states (11 atoms, 120 k-points, 960-point k-mesh for the density of states): 5 s on one H100 GPU.", "Together these used 2.0 vCPU-hours and 8 s of an H100."]}}